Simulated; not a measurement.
{"formula": "Na2CeCuF8", "space_group": "P-1", "property": "magnetic ground state among collinear orders", "method": {"name": "r²SCAN", "program": "dft", "known_error": "On insulators without a U in our tests, it told rightly whether a magnet has a net moment or is an antiferromagnet in 124 of 135, missed measured ordered moments by 0.4 μB on average, and gave an order to 9 of 22 that really have none. Its competing phases and elements may have used any of our builds. Put on one zero, their energies agreed within 0.13 meV per atom in nine of ten, but about one magnetic run in fifty ended in another state."}, "notes": ["The moments are spins alone, and a site's is that within a sphere whose radius is about 0.4 of its atom's shortest bond.", "A label such as F2 counts that element's sites, in the structure's order."], "caution": "Some of these results are doubtful; see the notes after them.", "values": {"magnetic_order": "ferromagnetic", "kind_of_order_is_decided_in_this_method": false, "net_moment_μB_per_formula_unit": 1.0, "magnetisation_T": 0.073, "site_moments_μB": {"Cu": 0.75, "F2": 0.05, "F3": 0.06}, "list_of_orders": [{"order": "spins opposed in none of the Cu–Cu pairs at 3.88 Å, all at 5.26 Å and none at 7.89 Å", "energy_meV_per_magnetic_atom": -0.2}, {"order": "spins opposed in all of the Cu–Cu pairs at 3.88 Å, none at 5.26 Å and none at 7.89 Å", "energy_meV_per_magnetic_atom": 0.0}, {"order": "parallel spins", "energy_meV_per_magnetic_atom": 0}, {"order": "spins opposed in all of the Cu–Cu pairs at 3.88 Å, all at 5.26 Å and none at 7.89 Å", "energy_meV_per_magnetic_atom": 0.2}]}, "structure": {"cell": {"a": 3.88, "b": 5.261, "c": 7.889, "alpha": 86.22, "beta": 89.83, "gamma": 87.81}, "sites": [["Na", "2i", 0.491, 0.4623, 0.2841], ["Ce", "1a", 0, 0, 0], ["Cu", "1b", 0, 0, 0.5], ["F", "2i", 0.0187, 0.3307, 0.8262], ["F", "2i", 0.0256, 0.1462, 0.2714], ["F", "2i", 0.3646, 0.766, 0.4683], ["F", "2i", 0.4956, 0.7785, 0.9507]], "relaxed_in": "r²SCAN", "starting_structure": "a calculated one from the Alexandria database"}, "ground_state": {"method": "r²SCAN", "program": "dft", "energy_above_hull_meV_per_atom": 36}, "notes_on_the_results": {"notes": ["By their coarse meshes of k-points, the list's energies can be several meV off.", "The lowest orders that were compared lie within 1 meV per magnetic atom of each other, so in this method the crystal would order only below about 10 K, if at all, unless other pairs of spins couple more strongly.", "The magnetic order is undecided, since the lowest states are too close to rank with confidence. One of them has opposed spins and no net moment, and the values are for another.", "No state is clearly lower than this one, of those found from nine collinear starts. The list's distances and energies, per Cu, are from rougher runs with fewer k-points, on the structure relaxed from parallel spins. With the full k-points, and relaxed only where that promised a gain, the best other state lies 0.2 meV per Cu lower. That is so slight that parallel spins are shown by convention. In the rougher runs, an opposed order at 0.0 meV per Cu has a gap in r²SCAN that is 0.08 eV wider than parallel spins'. The list leaves out further states, from +0.2 up.", "Without a U, the gap in r²SCAN of a compound with moments on an open d shell can be several times too narrow."]}}